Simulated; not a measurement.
{"formula": "ReO3Cl", "space_group": "P2_1/c", "property": "Bader charges", "method": {"name": "r²SCAN+rVV10, with Bader's analysis of the density", "program": "our DFT code", "known_error": "In our tests on over 100 crystals, our DFT code's and VASP's mean charges of an element differed by 0.01 e in the median, and by about 0.3 e at most, in perchlorates, where our DFT code's match a calculation with all the electrons."}, "notes": ["A Bader charge is not an oxidation state: in a salt it's usually smaller, and in an alloy it also counts how the atoms share the space.", "Our own script averages the atoms' charges, and gives any maximum of the density on a bond between two like atoms of a non-metal or metalloid to those atoms.", "The values leave out spin–orbit coupling.", "The remaining notes are on the crystal's structure and ground state.", "In a crystal of molecules, the gap in r²SCAN+rVV10 was typically 35 to 45% narrower than by G₀W₀ in our tests."], "structure": {"cell": {"a": 5.529, "b": 8.774, "c": 8.801, "beta": 123.32}, "sites": [["Re", "4e", 0.074, 0.2255, 0.269], ["O", "4e", 0.0748, 0.1688, 0.4541], ["O", "4e", 0.1982, 0.0925, 0.8095], ["O", "4e", 0.2755, 0.7293, 0.4104], ["Cl", "4e", 0.3509, 0.0677, 0.2306]], "relaxed_in": "r²SCAN+rVV10", "starting_structure": "a calculated one from the Materials Project"}, "values": {"mean_charges_e": {"Re": 2.79, "O": -0.8, "Cl": -0.38}, "mean_basin_volumes_Å3": {"Re": 11.5, "O": 16.3, "Cl": 28.8}}, "ground_state": {"method": "r²SCAN+rVV10", "program": "our DFT code", "energy_above_hull_meV_per_atom": 0, "magnetic_order": "none"}, "run_times": {"this_property": ["Our DFT code, r²SCAN+rVV10 single point with Bader charges (20 atoms, 120 k-points): 15 s on 16 vCPUs (AMD EPYC)."]}}